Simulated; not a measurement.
{"formula": "VTeO4", "space_group": "P2_1/c", "property": "refractive index and optical absorption", "method": {"name": "r²SCAN+U+rVV10 by independent particles, moved to HSE06's gap, without excitons, local fields, phonons or spin–orbit coupling", "program": "dft", "known_error": "We have no test on magnets, and in our tests on 54 other crystals with direct gaps over 1.2 eV, it missed the refractive index measured below the gap by 3% on average."}, "notes": ["In a magnet one shift for all transitions is crude, and those within an ion's own shell, which colour many such crystals, are missing. Local fields would lower the index and the absorption most for light polarised perpendicular to its layers. In our tests on four layered semiconductors, that index less the one within the layers was 0.2 to 0.6 too high, so a large birefringence may be half the real one, and a small one many times too small or of the wrong sign. If p, d or f levels of Te form a band edge, spin–orbit coupling mixes them, which can brighten a weak or forbidden transition, though not one that parity forbids, and can shrink the spread between polarisations.", "The onsets share the error of HSE06's gap. In our tests on seven magnetic oxides of Ti or V, HSE06's gap was 0.9 to 2.2 eV wider than the measured one.", "Coordinates of k are in the reciprocal axes of the conventional cell.", "The remaining notes are on the crystal's structure and ground state.", "A real form can lie above another if it is made at high pressure or temperature. DFT can also misrank two forms, as r²SCAN puts rutile above anatase, and hcp Co above bcc.", "r²SCAN+U+rVV10 can choose the wrong magnetic order, or give one to a crystal that really has none.", "A U can give moments to a compound with one d electron that really has none, as it does the metal SrVO₃, and VO₂, whose ions really pair."], "caution": "The crystal's structure or ground state is in some doubt; see the notes after the results.", "structure": {"cell": {"a": 4.27, "b": 13.406, "c": 5.423, "beta": 91.14}, "sites": [["V", "4e", 0.1684, 0.1597, 0.1642], ["Te", "4e", 0.4538, 0.6096, 0.8558], ["O", "4e", 0.2118, 0.6638, 0.3266], ["O", "4e", 0.2465, 0.0797, 0.8762], ["O", "4e", 0.2939, 0.2223, 0.4835], ["O", "4e", 0.3169, 0.0466, 0.3704]], "relaxed_in": "r²SCAN+U+rVV10 (U = 1 eV on V)", "starting_structure": "a measured one from the Crystallography Open Database"}, "values": {"refractive_index_at_long_wavelengths": 2.14, "electronic_permittivity": 4.58, "refractive_index_at_589_nm": 2.2, "refractive_index_at_589_nm_by_polarisation": {"along b": 2.17, "at 33° from c": 2.17, "at 32° from a": 2.26}, "birefringence_at_long_wavelengths": 0.091, "birefringence_at_589_nm": 0.098, "abbe_number": 25, "onset_of_direct_absorption_at_1_per_μm_eV": 3.58, "onset_above_band_gap_eV": 0.17, "onset_of_direct_absorption_at_10_per_μm_eV": 5.34, "direct_absorption_at_589_nm_per_μm": 0, "efficiency_of_an_ideal_solar_cell_0.5_μm_thick_by_direct_absorption_percent": 1.0}, "ground_state": {"method": "r²SCAN+U+rVV10", "program": "dft", "energy_above_hull_meV_per_atom": 15, "magnetic_order": "ferromagnetic", "kind_of_order_is_decided_in_this_method": false}, "notes_on_the_results": {"notes": ["Every transition is moved up by 1.40 eV, which makes the least direct gap 3.47 eV, as in HSE06. The band gap in HSE06 is 3.41 eV, and without phonons nothing is absorbed between the two.", "The transition across r²SCAN+U+rVV10's least direct gap, at a point near k = (0.08, 0, −0.36), is forbidden or nearly so: its Kane energy 2|p|²/m is under 0.01 eV. The first transition at that point whose mean Kane energy is 1 eV or more lies 2.19 eV higher.", "Some polarisation reaches 1 per μm at 3.56 eV, and at 3.67 eV all of them do, a spread of 0.12 eV. The first polarisation lies at 11° from c and the last at 27° from a, 76° apart.", "Up to 10 eV, the mean ε₂, smoothed, has peaks of 0.85 at 4.0 eV and 8.6 at 7.7 eV.", "The remaining notes are on the crystal's structure and ground state.", "The crystal lies 15 meV per atom above another structure of this formula, one from the Materials Project in space group P2_1/c too but with its atoms arranged differently.", "The magnetic order is undecided, since the lowest states are too close to rank with confidence.", "The gap depends on the order: in r²SCAN+U+rVV10 and on the same k-points, another state, with opposed spins and no net moment, has a gap that is 0.13 eV wider."]}, "run_times": {"this_property": ["HSE06 single point with band energies (24 atoms, 24 k-points, bands at 8 k-points, spin-polarised): 78 s on 16 vCPUs (AMD EPYC).", "r²SCAN+U+rVV10 single point with independent-particle optics, 2 runs (24 atoms, 180 k-points, spin-polarised): 99 s (1 k-point for the optics, 54 empty bands) and 14 min (89 empty bands) on 16 vCPUs (AMD EPYC).", "Together these used 4.7 vCPU-hours."]}}